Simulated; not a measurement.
{"fragment": "Ir(cyclo[CH2CH2CHCHCH2CHCHCH])", "formula": "IrC8H11", "face": "IrAl(110)", "about": "Part of a network of reactions for the thermal atomic layer deposition of IrAl on itself. The slab was cut from the crystal at rev-vdW-DF2's lattice (a = 3.006 Å), and is 6.5 Å thick, with its lowest 50% of atoms held and Al and Ir outermost. In rev-vdW-DF2 it had the lowest surface energy, by only 1 to 3%, of 8 endings of 5 low-index faces that aren't polar, each in its smallest cell, at chemical potentials midway between those of the film's equilibria with its two neighbouring solids. In rev-vdW-DF2's tests of this slab with Cl, CO and an adatom, a finer k-mesh than the energies' moved an energy of adsorption by up to 0.04 eV (2.2%), a wider cell (where the site was the same) by 0.02 eV (1.0%), and more held layers by 0.08 eV (4.1%), where the percentages are of those energies' mean size.", "method": "Plane-wave PAW DFT. rev-vdW-DF2 made the structures and vibrations, from starts that learned potentials proposed, and r²SCAN+rVV10, optB88-vdW and RPBE are single points on those structures. optB88-vdW is close kin to rev-vdW-DF2, so their agreement shows little, and RPBE has no dispersion, so it binds large fragments too weakly. A star marks what is adsorbed. Each fragment is alone in its cell on a clean face, where a film that grows is crowded and rough. Energies are electronic, with no zero-point energy unless they say so. The slab is Al32Ir32, with its lowest 32 atoms held, in a cell of 1.02 nm² by 25 Å, with a dipole correction. Its k-mesh is 2×2 shifted for structures and 3×3 for energies, which are extrapolated from a Gaussian smearing of 0.2 eV. Each energy had a search for lower electronic states. rev-vdW-DF2's also tested for a magnet, and the other methods have spin only where it found one. Free molecules and solids were relaxed in rev-vdW-DF2 too, in cells and meshes of their own, and each method has one cutoff for them and the slab. Atoms count as bonded within 1.22 times the sum of their covalent radii plus 0.1 Å, and hollows of different stacking aren't told apart. Wavenumbers are with the slab held still, so by the reduced mass the stretch of a bond to one of its atoms is too low, by up to about half where that atom is much the lighter.", "search": "The learned potential PET-MAD relaxed 112 starts, which were made by docking it at random sites. It then tried 96 changes to the lowest. Another learned potential relaxed 144 more starts. DFT relaxed 5 of the proposed structures.", "known_errors": ["Against 9 binding energies of H, O and small molecules on Ru, Rh and Ir, derived from measurements, the mean absolute error was 0.33 eV (29% of the mean size) in rev-vdW-DF2, 0.49 (43%) in r²SCAN+rVV10, 0.33 (29%) in optB88-vdW and 0.29 (25%) in RPBE. In rev-vdW-DF2, all of them were too strong. RPBE's error is mostly that of NH₃ and two alkanes, which it binds too weakly or not at all. In rev-vdW-DF2, 7 differences between them of over 0.2 eV (0.61 on average) were 25% off, and 100% had the right sign. So rev-vdW-DF2 missed our pass mark (0.2 eV and 25%, with differences under 50% off and 85% right in sign). Trends between faces are barely tested. No measured case had a halogen, a precursor or a large ligand, or was on Mo or a compound.", "In all 26 whole reactions that were checked against tabulated enthalpies (of metal halides, carbonyls and RuO₄), all four methods put the way from the gaseous precursor to the film too far uphill, by a mean 1.6 to 1.9 eV a molecule (47% to 57% of the mean size). Their spread doesn't show this error, and how it's shared among the steps is unknown.", "A random 75 early fragments were searched again, about three times as hard and from another seed. In rev-vdW-DF2 that found a state over 0.1 eV lower (3% of a mean formation energy) in 6 of them, by at most 0.8 eV. The larger ones among them had had about 50 to 65 starts on PET-MAD, where later ones have 112."], "first_starts_that_became_something_else_on_PET-MAD": {"Ir([CH]1[CH2][CH][CH]2[CH2][CH2][CH][CH]12)*": 6, "Ir(cyclo[CCH2CH2CHCH2CH2CHCH])*": 2, "Ir(cyclo[CH2CH2CHCHCHCHCHCH])* + H*": 2, "Ir([CH]1[CH][CH]2[CH2][CH2][CH][CH]2[CH2]1)*": 1, "others": 1}, "formation_energy_eV": {"reaction": "Ir(solid) + 8 CH4(g) → Ir(cyclo[CH2CH2CHCHCH2CHCHCH])* + 10.5 H2(g)", "rev-vdW-DF2": 7.5, "r²SCAN+rVV10": 8.32, "optB88-vdW": 7.41, "RPBE": 9.69, "range": "2.28 eV, 28% of their mean size (0.91 eV without RPBE)", "signs": "agree"}, "in_rev-vdW-DF2": {"bonded": "Ir to 2 Al and 2 Ir", "bonds_to_the_slab_Å": {"Ir1–Al(s)": [2.47, 2.48], "Ir1–Ir(s)": [2.67, 2.96]}, "own_bonds_Å": {"Ir1–C2": 2.22, "Ir1–C4": 2.29, "C2–C4": 1.41, "C4–C6": 1.52, "Ir1–C9": 2.25, "C6–C9": 1.52, "Ir1–C11": 2.27, "C9–C11": 1.4, "C11–C13": 1.51, "C13–C16": 1.53, "Ir1–C19": 2.23, "C2–C19": 1.43, "C16–C19": 1.52}, "bader_charge_e": -0.48, "bader_charges_e": {"Ir1": -0.54, "C2": -0.07, "C4": -0.08, "C6": 0.07, "C9": -0.09, "C11": -0.07, "C13": 0.06, "C16": 0.06, "C19": -0.08}, "work_function_eV": {"clean": 5.22, "with_it": 3.91}, "d_band_centre_of_the_bonded_atoms_when_clean_eV": -1.69, "largest_move_of_a_slab_atom_Å": 0.21, "wavenumbers_cm-1": "43 51 59 86 103 109 174 206 240 276 295 305 331 389 464 519 546 656 673 769 783 828 834 857 867 899 937 957 957 976 1028 1056 1131 1136 1171 1195 1209 1234 1260 1290 1331 1347 1368 1411 1420 1426 1460 1466 1493 2895 2946 2954 2962 2993 3005 3013 3015 3030 3045 3049", "poses_and_their_eV_above_it_on_the_structures_mesh": [["Ir to 2 Al and 2 Ir", 0.0], ["Ir to 2 Al and 2 Ir", 0.06], ["Ir to 2 Al and 2 Ir", 0.09], ["Ir to 2 Al and 2 Ir; C to 1 Ir (×2)", 0.44]], "structure_Å": "Ir1 0.00 0.00 1.73; C2 -1.39 1.04 3.10; H3 -2.10 1.69 2.57; C4 -0.12 1.57 3.39; H5 0.04 2.61 3.09; C6 0.95 0.92 4.25; H7 0.57 0.54 5.21; H8 1.73 1.66 4.48; C9 1.53 -0.16 3.36; H10 2.51 0.07 2.92; C11 1.03 -1.44 3.14; H12 1.70 -2.10 2.57; C13 -0.05 -2.18 3.89; H14 0.38 -2.66 4.79; H15 -0.40 -2.99 3.23; C16 -1.25 -1.30 4.28; H17 -2.10 -1.94 4.53; H18 -1.02 -0.72 5.18; C19 -1.67 -0.36 3.16; H20 -2.60 -0.65 2.64; Al(s) -1.16 -1.27 -0.07; Al(s) 0.78 1.49 -0.09; Ir(s) -1.86 1.28 -0.19; Ir(s) 1.53 -1.12 -0.15"}, "run_times": ["a search for a fragment's poses with the learned potential PET-MAD (84 atoms): 427 s on 16 vCPUs (AMD EPYC).", "relaxations with a learned potential, and not DFT (84 atoms): 34 s on one shared H100.", "rev-vdW-DF2 relaxation of a slab, 6 runs (64 to 84 atoms): 18 to 890 s each on 16 vCPUs (AMD EPYC, Intel Xeon).", "rev-vdW-DF2 single point on a slab, with a search for lower electronic states, 3 runs (64 to 84 atoms): 13 to 495 s each on 16 vCPUs (AMD EPYC, Intel Xeon).", "r²SCAN+rVV10 single point on a slab, with a search for lower electronic states, 2 runs (64 to 84 atoms): 79 to 196 s each on 16 vCPUs (AMD EPYC).", "optB88-vdW single point on a slab, with a search for lower electronic states, 2 runs (64 to 84 atoms): 30 to 42 s each on 16 vCPUs (AMD EPYC).", "RPBE single point on a slab, with a search for lower electronic states, 2 runs (64 to 84 atoms): 19 to 27 s each on 16 vCPUs (AMD EPYC).", "rev-vdW-DF2 force constants of an adsorbate by finite differences in the DFT code, 4 runs (84 atoms): 298 to 1,029 s each on 16 vCPUs (AMD EPYC, Intel Xeon)."]}